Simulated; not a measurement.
{"formula": "NaCdAlF6", "space_group": "Pnma", "property": "refractive index and optical absorption", "method": {"name": "r²SCAN by independent particles, moved to HSE06's gap, without excitons, local fields, phonons or spin–orbit coupling", "program": "dft", "known_error": "In our tests on 54 crystals with direct gaps over 1.2 eV, it missed the refractive index measured below the gap by 3% on average, while Abbe numbers were about a quarter too high, and absorption near the edge was often only half the measured."}, "notes": ["The onsets rest on HSE06's gap, which is too narrow in such halides, and leave out excitons, which lower a real edge and so take back part of that error. In our tests on five, that gap lay from 1.5 eV under the measured edge of absorption to 0.3 above it.", "The remaining notes are on the crystal's structure and ground state.", "The gap of a halide in r²SCAN is typically 25 to 35% too narrow, by our tests."], "structure": {"cell": {"a": 12.444, "b": 3.643, "c": 9.906}, "sites": [["Na", "4c", 0.086, 0.25, 0.175], ["Cd", "4c", 0.3799, 0.25, -0.0019], ["Al", "4c", 0.1638, 0.25, 0.8182], ["F", "4c", 0.0252, 0.25, 0.8529], ["F", "4c", 0.0415, 0.25, 0.4003], ["F", "4c", 0.1436, 0.25, 0.6366], ["F", "4c", 0.1988, 0.25, 0.9949], ["F", "4c", 0.3081, 0.25, 0.7847], ["F", "4c", 0.334, 0.25, 0.3114]], "relaxed_in": "r²SCAN", "starting_structure": "a measured one from the Crystallography Open Database"}, "values": {"refractive_index_at_long_wavelengths": 1.42, "electronic_permittivity": 2.01, "refractive_index_at_589_nm": 1.43, "refractive_index_at_589_nm_by_polarisation": {"along a": 1.43, "along b": 1.43, "along c": 1.42}, "birefringence_at_long_wavelengths": 0.006, "birefringence_at_589_nm": 0.007, "abbe_number": 96, "onset_of_direct_absorption_at_1_per_μm_eV": 7.4, "onset_above_band_gap_eV": 0.28, "onset_of_direct_absorption_at_10_per_μm_eV": 7.94, "direct_absorption_at_589_nm_per_μm": 0, "efficiency_of_an_ideal_solar_cell_0.5_μm_thick_by_direct_absorption_percent": 0.0}, "ground_state": {"method": "r²SCAN", "program": "dft", "energy_above_hull_meV_per_atom": 0, "magnetic_order": "none"}, "notes_on_the_results": {"notes": ["Every transition is moved up by 1.45 eV, which makes the least direct gap 7.15 eV, as in HSE06. The band gap in HSE06 is 7.12 eV, and without phonons nothing is absorbed between the two.", "The transition across r²SCAN's least direct gap, at Γ, is forbidden or nearly so: its Kane energy 2|p|²/m is under 0.01 eV. The first transition at that point whose mean Kane energy is 1 eV or more lies 0.38 eV higher.", "The polarisations' onsets lie close together: their spread, from where one reaches 1 per μm to where all do, is 0.08 eV.", "Up to 14 eV, the mean ε₂, smoothed by 0.1 eV, has peaks of 0.64 at 9.1 eV and 1.2 at 12.9 eV."]}, "run_times": {"this_property": ["HSE06 single point with band energies (36 atoms, 12 k-points, bands at 6 k-points): 36 s on 16 vCPUs (AMD EPYC).", "r²SCAN single point with independent-particle optics (36 atoms, 48 k-points, 255 bands, k·p interpolation between the k-points): 3.5 min on 4 vCPUs (AMD EPYC).", "r²SCAN single point with independent-particle optics (36 atoms, 48 k-points, 1 k-point for the optics, 70 empty bands): 18 s on 16 vCPUs (AMD EPYC).", "Together these used 28 vCPU-minutes."]}}